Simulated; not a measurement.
{"formula": "Nb12RuSn3", "space_group": "Pmmm", "property": "plasma frequency and Fermi velocity", "method": {"name": "r²SCAN", "program": "The DFT code and BoltzTraP2 26.3.1", "known_error": "In our tests on 28 metals, its plasma frequencies missed the measured ones by 13% in the median and were mostly too high, most of all in the magnets Fe and FeSn, at 1.7 and 2.6 times the measured."}, "notes": ["BoltzTraP2 interpolated the bands from 2197 irreducible k-points. The sums over the Fermi surface are at 300 K, without spin–orbit coupling. The plasma frequency is Drude's, unscreened. All electrons are taken to have one mean free path λ, which isn't calculated. Correlations that make electrons heavier are left out."], "values": {"plasma_frequency_eV": 2.29, "rms_fermi_velocity_1e5_m_per_s": 2.18, "resistivity_times_mean_free_path_1e-16_ohm_m2": 22.5, "lowest_plasma_frequency_eV": 2.12, "highest_plasma_frequency_eV": 2.39, "resistivity_times_mean_free_path_along_best_axis_1e-16_ohm_m2": 20.8, "resistivity_times_mean_free_path_along_worst_axis_1e-16_ohm_m2": 25.6}, "structure": {"cell": {"a": 5.252, "b": 5.255, "c": 10.556}, "sites": [["Nb", "2m", 0, 0.2572, 0], ["Nb", "2n", 0, 0.2435, 0.5], ["Nb", "2s", 0.5, 0, 0.1159], ["Nb", "2s", 0.5, 0, 0.37], ["Nb", "4x", 0.2559, 0.5, 0.2413], ["Ru", "1f", 0.5, 0.5, 0], ["Sn", "1h", 0.5, 0.5, 0.5], ["Sn", "2q", 0, 0, 0.2505]], "relaxed_in": "r²SCAN", "starting_structure": "a calculated one from the Alexandria database"}, "ground_state": {"method": "r²SCAN", "program": "dft", "energy_above_hull_meV_per_atom": 4, "magnetic_order": "none"}, "notes_on_the_results": {"notes": ["The plasma frequency is 2.39 eV along a, 2.35 along b and 2.12 along c, with a root mean square of 2.29. On their own k-mesh, these sums have 0.77 states per eV and atom at the Fermi level.", "The resistivity times λ is 20.8 × 10⁻¹⁶ Ω m² along a, 21.6 along b and 25.6 along c, with a harmonic mean of 22.5."]}, "run_times": {"this_property": ["r²SCAN single point with band energies, 11 runs (16 atoms, 168 k-points): from 16 s (bands at 60 k-points) to 54 s (bands at 855 k-points) on 16 vCPUs (AMD EPYC), summing to 7.1 min.", "BoltzTraP2, band interpolation and Boltzmann transport, 5 runs (16 atoms, 13 bands): from 4 s (60 irreducible k-points) to 36 s (2,197 irreducible k-points) on 4 vCPUs (AMD EPYC), summing to 57 s.", "Together these used 1.9 vCPU-hours."]}}